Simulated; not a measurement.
{"formula": "Rb2CuCoF6", "space_group": "Cmmm", "property": "Bader charges", "method": {"name": "r²SCAN+U (U = 2.3 eV on Co), with Bader's analysis of the density", "program": "our DFT code", "known_error": "In our tests on over 100 crystals, our DFT code's and VASP's mean charges of an element differed by 0.01 e in the median, and by about 0.3 e at most, in perchlorates, where our DFT code's match a calculation with all the electrons."}, "notes": ["Sites are numbered by element in the order of the structure's list, and are given only where an element's atoms differ by 0.05 e or more.", "A Bader charge is not an oxidation state: in a salt it's usually smaller, and in an alloy it also counts how the atoms share the space.", "Our own script averages the atoms' charges, and gives any maximum of the density on a bond between two like atoms of a non-metal or metalloid to those atoms.", "The remaining notes are on the crystal's structure and ground state.", "r²SCAN+U can choose the wrong magnetic order, or give one to a crystal that really has none.", "With a U, an order of the d orbitals can distort a crystal far more than it really does."], "caution": "The crystal's structure or ground state is in some doubt; see the notes after the results.", "structure": {"cell": {"a": 8.054, "b": 8.593, "c": 4.048}, "sites": [["Rb", "4e", 0.25, 0.25, 0], ["Cu", "2c", 0.5, 0, 0.5], ["Co", "2d", 0, 0, 0.5], ["F", "2a", 0, 0, 0], ["F", "2b", 0.5, 0, 0], ["F", "4h", 0.2647, 0, 0.5], ["F", "4j", 0, 0.2332, 0.5]], "relaxed_in": "r²SCAN+U (U = 2.3 eV on Co)", "starting_structure": "a calculated one, made by putting other elements into a structure from the Materials Project or the Crystallography Open Database and relaxing it with the learned potential PET-OMat"}, "values": {"mean_charges_e": {"Rb": 0.9, "Cu": 1.4, "Co": 1.54, "F": -0.79}, "charges_of_unlike_sites_e": {"F1": -0.81, "F2": -0.76, "F3": -0.77, "F4": -0.82}, "mean_basin_volumes_Å3": {"Rb": 21.7, "Cu": 9.1, "Co": 9.0, "F": 13.1}}, "ground_state": {"method": "r²SCAN+U", "program": "our DFT code", "energy_above_hull_meV_per_atom": 15, "magnetic_order": "antiferromagnetic", "kind_of_order_is_decided_in_this_method": false}, "notes_on_the_results": {"notes": ["The remaining notes are on the crystal's structure and ground state.", "The crystal's relaxation began in space group P4/mmm with 10 atoms in the primitive cell, and didn't keep that symmetry.", "The magnetic order is undecided, since the order that was lowest in rougher runs has no final run on this structure.", "The pattern of the opposed spins is in doubt, since the order that was lowest in rougher runs seems to lack a change of structure by which the ground state gained.", "The crystal has moments on Cu, which has no U, and in our tests on such compounds the gap in r²SCAN+U was typically a third of HSE06's."]}, "run_times": {"this_property": ["Our DFT code, r²SCAN+U single point with Bader charges (20 atoms, 180 k-points, spin-polarised): 78 s on 16 vCPUs (Intel Xeon)."]}}